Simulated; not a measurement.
{"formula": "Ba3SnO5", "space_group": "I4/mcm", "property": "band gap under pressure", "method": {"name": "r²SCAN, from cells of slightly less and more volume with the shape and atoms relaxed, at 0 K", "program": "dft", "known_error": "In our tests of r²SCAN on nine mostly stiff crystals without moments, the gap's dE/d ln V was on average 1.0 eV from the measured one and its dE/dP 7 meV per GPa, though a soft crystal's error per GPa can be many times that."}, "notes": ["The slopes leave out spin–orbit coupling, which can change them.", "The remaining notes are on the crystal's structure and ground state.", "The gap of an oxide of Zn, Cd, In or tetravalent Sn in r²SCAN is often half the real one."], "values": {"gap_slope_with_pressure_meV_per_GPa": 16.4, "gap_slope_with_log_volume_eV": -1.11, "least_direct_gap_slope_with_log_volume_eV": -1.11, "hydrostatic_bulk_modulus_GPa": 67.3}, "structure": {"cell": {"a": 7.317, "c": 12.409}, "sites": [["Ba", "4a", 0, 0, 0.25], ["Ba", "8h", 0.1812, 0.6812, 0], ["Sn", "4b", 0, 0.5, 0.25], ["O", "4c", 0, 0, 0], ["O", "16l", 0.1474, 0.6474, 0.3481]], "relaxed_in": "r²SCAN", "starting_structure": "a calculated one from the Alexandria database"}, "ground_state": {"method": "r²SCAN", "program": "dft", "energy_above_hull_meV_per_atom": 111, "band_gap_eV": 1.95, "band_gap_with_spin_orbit_eV": 1.94, "magnetic_order": "none"}, "notes_on_the_results": {"notes": ["With 2% less and more volume (steps of 0.02 in ln V), and the shape and atoms relaxed, the pressure changes by +1.41 and −1.28 GPa, which is a bulk modulus of 67.3 GPa. Each 1% of volume changes a by 0.41% and c by 0.18%.", "The r²SCAN gap changes by +23 meV when squeezed and by −21 meV when stretched, so dE/d ln V is −1.11 eV and dE/dP is 16.4 meV per GPa.", "The gap stays direct, so the least direct gap has nearly the same slope."]}, "run_times": {"this_property": ["r²SCAN relaxation in a fixed cell, 5 runs (18 atoms, 5×5×5 k-mesh): from 8 s (2 steps) to 12 s (3 steps) on 16 vCPUs (AMD EPYC), summing to 49 s.", "r²SCAN single point with band energies, 3 runs (18 atoms, bands at 31 k-points): from 13 s (3×3×3 k-mesh) to 18 s (32 k-points) on 4 vCPUs (AMD EPYC), summing to 47 s.", "Together these used 16 vCPU-minutes."]}}